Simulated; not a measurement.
{"formula": "Ca5Mg3", "space_group": "Cmmm", "property": "orbital make-up of the electronic states", "method": {"name": "r²SCAN, with Löwdin's projections of the states", "program": "our DFT code", "known_error": "In our tests on 61 crystals, our DFT code and VASP agreed within 0.05 eV on a centre and 1 point on a share nine times in ten, but another choice of orbitals often changes a share by 10 to 60% of itself, and typically moves a centre by 0.1 eV, or by 0.3 for an early metal's d and 0.7 for a metal's p."}, "notes": ["Our DFT code projects the states on free atoms' orbitals, made orthogonal by Löwdin's method, and our own script averages over energy, so counts and shares are approximate.", "Densities of states are of both spins, and are converged to about 5%, except beside narrow peaks and in dips. Those at the Fermi level are averaged over about 0.1 eV, so beside a steep edge they take in its tail.", "The rest of the states lies in shells that aren't named, such as most elements' outer s, or in no orbital, as between the atoms. Most metals' empty p shells aren't projected on, so their neighbours' counts and shares take in part of that weight.", "The empty d shell of Ca is projected on for the shares, and not for the counts.", "The d shell of Ca is wide enough to take in part of the neighbours' states, so its weight at the Fermi level can be too high."], "caution": "The crystal's structure or ground state is in some doubt; see the notes after the results.", "values": {"states_at_the_fermi_level_per_eV_per_atom": 0.92, "mean_states_per_eV_per_atom_in_ranges_from_the_fermi_level": {"−1.5 to 0 eV": 0.66, "−0.3 to 0 eV": 1.0, "0 to 0.3 eV": 0.9, "0 to 1.5 eV": 0.99}, "shares_at_the_fermi_level_percent": {"Ca 3d": 61, "the rest": 39}, "states_at_the_fermi_level_per_eV_per_atom_of_its_element": {"Ca 3d": 0.91}}, "structure": {"cell": {"a": 8.363, "b": 11.462, "c": 5.696}, "sites": [["Ca", "2a", 0, 0, 0], ["Ca", "4e", 0.25, 0.25, 0], ["Ca", "4h", 0.2728, 0, 0.5], ["Mg", "2b", 0.5, 0, 0], ["Mg", "4j", 0, 0.2362, 0.5]], "relaxed_in": "r²SCAN", "starting_structure": "a calculated one from the Alexandria database"}, "ground_state": {"method": "r²SCAN", "program": "our DFT code", "energy_above_hull_meV_per_atom": 48, "magnetic_order": "none"}, "notes_on_the_results": {"notes": ["This analysis names no shell of its elements.", "Within 1.5 eV of the Fermi level the density of states, per eV and atom and averaged over about 0.1 eV, is highest (1.29) at +1.35 eV. Within 1.5 eV of the Fermi level it is lowest (0.46) at −1.35 eV.", "The remaining notes are on the crystal's structure and ground state.", "Another structure of this formula, one from Alexandria in space group P4/mmm, lies 30 meV per atom below the crystal."]}, "run_times": {"this_property": ["Our DFT code, r²SCAN single point with density of states (8 atoms, 6×6×6 k-mesh, 1,200-point k-mesh for the density of states): 30 s on 16 vCPUs (Intel Xeon)."]}}